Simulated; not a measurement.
{"formula": "K4CuAgAs2", "space_group": "C2/m", "property": "spin–orbit splittings at the band edges", "method": {"name": "r²SCAN with spin–orbit coupling", "program": "dft", "known_error": "In our tests on 11 semiconductors with no atom heavier than tellurium, r²SCAN's split-off energies were typically 5% under the measured ones (in Carrier and Wei, arXiv:cond-mat/0403409), while its gaps are usually too narrow, and its spin splittings have had only one test against measurement (Sakano et al., arXiv:1205.3005)."}, "notes": ["The bands, and so the gap, were made self-consistent with spin–orbit coupling, with no atom moved.", "The crystal has an inversion, which with time reversal keeps every level twofold, so no band's spins are split.", "Coordinates of k are in the reciprocal axes of the conventional cell.", "The remaining notes are on the crystal's structure and ground state.", "The gap in r²SCAN+rVV10 is typically 20 to 30% too narrow, by our tests."], "structure": {"cell": {"a": 7.716, "b": 9.914, "c": 5.857, "beta": 92.03}, "sites": [["K", "8j", 0.1427, 0.3296, 0.2505], ["Cu", "2a", 0, 0, 0], ["Ag", "2c", 0, 0, 0.5], ["As", "4i", 0.2505, 0, 0.2337]], "relaxed_in": "r²SCAN+rVV10", "starting_structure": "a calculated one from the Open Quantum Materials Database"}, "values": {"r²SCAN_gap_without_the_coupling_eV": 1.43, "r²SCAN_gap_with_the_coupling_eV": 1.42, "valence_top_at": "zone-boundary point k = (0, 1, 0)", "conduction_bottom_at": "Γ", "valence_spin_splitting_meV": 0, "valence_spin_splitting_coefficient_α_eV_Å": 0, "conduction_spin_splitting_meV": 0, "conduction_spin_splitting_coefficient_α_eV_Å": 0}, "ground_state": {"method": "r²SCAN+rVV10", "program": "dft", "energy_above_hull_meV_per_atom": 1, "magnetic_order": "none"}, "notes_on_the_results": {"notes": ["Without the coupling, neither edge is a threefold level that lies clear of the other bands, so no split-off energy is given."]}, "run_times": {"this_property": ["r²SCAN single point, 2 runs (8 atoms): 6 s (48 k-points) and 10 s (180 k-points) on 4 vCPUs (AMD EPYC).", "r²SCAN single point with band energies, 2 runs (8 atoms, 48 k-points): 6 s (bands at 10 k-points) and 12 s (bands at 100 k-points) on 4 vCPUs (AMD EPYC).", "r²SCAN+SOC single point with band energies (8 atoms, 48 k-points, with a search for the band edges over many further k-points): 9 s on 16 vCPUs (AMD EPYC).", "Together these used 4.7 vCPU-minutes."]}}